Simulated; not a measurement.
{"film": "amorphous SiO₂ with one OH group to six Si", "guest": "Li", "charge": "+1", "method": "Plane-wave PAW DFT in our DFT code, at Γ, in fixed periodic cells with one added atom of the guest. Many starts were proposed by a learned potential, and r²SCAN found every structure here, with a cutoff of 330 eV, coarse grids and a held total spin. Energies are single points at those structures, with a free spin and the program's search for lower electronic states, in r²SCAN, r²SCAN+rVV10 and PBEsol at 570 eV, and in HSE06 and DD-PBE0 at 510 eV. (The cutoffs are smooth, and the program's warnings quote their upper ends, 10% higher.) Another method may prefer another site, spin or path than r²SCAN's. DD-PBE0 is PBE0 with 1/ε∞ of exact exchange, here 0.47. A full shell with a wide gap was tested for a magnetic state only in r²SCAN. There is no spin–orbit coupling, and no thermal or zero-point term. A cell's highest filled and lowest empty Kohn–Sham levels are given where they lie at the guest, shifted for its images, which can put them outside the gap.", "cells": "The film is modelled by 5 periodic cells, with no surface, which were chosen from 12 for a low energy and a wide gap. Each was built from chosen groups, with no dangling bond, by Wooten, Winer and Weaire's bond switching on our own rough springs, at a chosen 2.15 g/cm³, so its chemistry is assumed, and a deposited film has more defects. The learned potential PET-MAD-S 1.6 then relaxed each, with or without a brief anneal, and kept whichever of 60 or more local disturbances lowered it, and r²SCAN+rVV10 relaxed it to zero stress. This record uses 3 of them.", "check_against_measurements": "This film and charge haven't been checked. In the method's main check, which it missed, singly charged ions' barriers in SiO₂ and As₂Se₃ were about a quarter too low. Six looser comparisons were from 56% too low to 31% too high, and four disputed or doubtful measurements were missed by factors of 2 to 9.", "known_errors": "Cells' barriers scatter by a median 21% of their mean. A missed chain leaves a barrier too high, and a missed site too low. Searched twice as hard from another seed, 11 barriers under 2.8 eV moved by a mean of 7% (37% at worst). Higher ones are usually too high: 11 moved by a mean of 12% (39% at worst), mostly downwards. The RPA, at r²SCAN's structures, differed from 113 full shells' barriers by a mean of 4%, and VASP's r²SCAN from 14 barriers by 1%. In cells four times as large, 9 barriers at charge +1 moved by a mean of 1.4%, and 3 other saddles weren't found again. Real films have rarer and deeper traps, and other defects, than a few small cells do.", "film_alone": {"atoms_in_a_cell": {"Si": 36, "O": 75, "H": 6}, "density_g_per_cm3": 2.2, "r²SCAN_permittivity_at_Γ_as_a_median_of_three_cells": {"static": 3.94, "optical": 2.13}, "gap_at_Γ_eV": {"r²SCAN": 6.36, "r²SCAN+rVV10": 6.23, "PBEsol": 5.64, "HSE06": 7.5, "DD-PBE0": 10.59}}, "definitions": "A cell's barrier is the highest top on the lowest chain of hops found that takes the guest from its lowest site to a site at least 10 Å away, and counts from the lowest site. The search, in r²SCAN, pulled the guest from the low sites in many directions, ran elastic bands between some of them, converged the saddles that mattered, and relaxed to both sides of each. The other methods were run only at the first site and r²SCAN's one or two highest tops, so they can miss their own highest. It's that atom's own barrier, with no field and no other defect. The charge is the whole cell's, and the barrier has no correction for its images. The film's strain energy is that of its atoms as they stand, with the guest taken away, over the untouched film. Its lasting change compares the last site with the first, each emptied and relaxed. Two of the film's atoms count as bonded up to 0.33 Å over their covalent radii's sum, unless both are Si, Ge, B or P and they share two or more N, O or C neighbours. A bond is listed as broken or made only if their distance also changes by over 0.5 Å, and a metal's contacts with metals, Si or Ge aren't listed.", "this_charge's_mean_energy_over_the_stablest_at_mid-gap_eV": {"r²SCAN": 0.0, "HSE06": 0.0}, "mean_barrier_eV": {"r²SCAN": 0.78, "r²SCAN+rVV10": 0.79, "PBEsol": 0.73, "HSE06": 0.75, "DD-PBE0": 0.83}, "methods_spread_percent_of_r²SCAN's": 13, "methods_agree_on_the_cells'_order": false, "rates": {"about": "log₁₀ of the rate a second of such a move, from each method's mean barrier, with an assumed prefactor of 10¹³ a second, no field, and the film and the charge unchanged. An error of 0.2 eV is 1.5 powers of ten at 400 °C.", "100 °C": {"r²SCAN": 2.5, "r²SCAN+rVV10": 2.3, "PBEsol": 3.1, "HSE06": 2.9, "DD-PBE0": 1.8, "r²SCAN's_slowest_and_fastest_cells": [-0.8, 4.3]}, "400 °C": {"r²SCAN": 7.2, "r²SCAN+rVV10": 7.1, "PBEsol": 7.5, "HSE06": 7.4, "DD-PBE0": 6.8, "r²SCAN's_slowest_and_fastest_cells": [5.3, 8.2]}}, "by_cell": {"cell 1": {"search": "184 pulls and 5 bands met 78 sites and 27 converged saddles, in 7,215 force calls, of which the last 4,031 gained little or nothing.", "barrier_eV": {"r²SCAN": 1.02, "r²SCAN+rVV10": 1.02, "PBEsol": 0.94, "HSE06": 1.04, "DD-PBE0": 1.13, "RPA on r²SCAN's orbitals, at Γ only, with a screening cutoff of 400 eV": 1.07}, "r²SCAN": {"lowest_site": {"film's_bonds_changed": "none", "neighbours_Å": "O 1.92, O 2.05, O 2.05, O 2.14, O 2.29", "guest's_Bader_charge_e": 0.92, "cell's_moment_μB": 0, "film's_strain_energy_eV": 0.95, "atoms_within_3.6_Å_of_the_guest_xyz": "O -0.45 -1.85 -0.23; O 1.97 0.16 -0.56; O -1.97 0.55 -0.10; O 0.40 1.71 1.22; O -0.28 -0.53 2.21; H -2.03 1.50 0.11; H 0.18 -2.47 -0.63; H 2.31 0.95 -1.01; Si 0.36 0.89 2.64; Si -1.90 -2.50 0.22; Si 3.14 -0.90 -0.07; Si 0.04 3.22 0.76; Si -3.34 -0.17 -0.67; O 2.83 -1.21 1.49; Si -1.68 -1.09 2.81; O -1.50 3.24 0.19; O -2.24 -2.16 1.76; O -3.06 -1.76 -0.63"}, "highest_top": {"distance_from_the_lowest_site_Å": 7.1, "film's_bonds_changed_since_then": "none", "neighbours_Å": "O 2.06, O 2.13", "guest's_Bader_charge_e": 0.95, "cell's_moment_μB": 0, "film's_strain_energy_eV": 0.49, "atoms_within_3.6_Å_of_the_guest_xyz": "O 0.99 -1.36 -1.19; O 0.85 -1.43 1.33; Si 1.09 -2.44 0.06; O -1.88 0.43 -2.08; O -2.46 1.95 -0.03; Si 1.36 -1.10 -2.79; O -0.20 -3.38 0.03; O 0.23 -0.11 -3.41; Si 0.75 -1.67 2.98"}, "hops": [{"top_eV": 0.65, "neighbours_at_the_top_Å": "O 1.87, O 1.91, O 2.06, O 2.25", "next_site_eV": 0.45, "neighbours_there_Å": "O 1.97, O 2.00, O 2.01, O 2.49", "guest_moves_Å": 3.3, "film's_largest_move_Å": 1.6, "lesser_sites_passed": 3}, {"top_eV": 0.86, "neighbours_at_the_top_Å": "O 2.01, O 2.14", "next_site_eV": 0.59, "neighbours_there_Å": "O 1.94, O 2.12, O 2.46", "guest_moves_Å": 4.2, "film's_largest_move_Å": 1.5, "lesser_sites_passed": 2}, {"top_eV": 1.02, "neighbours_at_the_top_Å": "O 2.06, O 2.13", "next_site_eV": 0.04, "neighbours_there_Å": "O 1.92, O 1.98, O 2.15, O 2.16", "guest_moves_Å": 8.1, "film's_largest_move_Å": 0.9, "lesser_sites_passed": 3}, {"top_eV": 0.75, "top_is": "the highest point of a pull or a band, as no saddle converged", "neighbours_at_the_top_Å": "O 1.91, O 1.98, O 2.03, O 2.34, O 2.41", "next_site_eV": 0.04, "neighbours_there_Å": "O 1.94, O 2.06, O 2.13, O 2.17, O 2.35", "guest_moves_Å": 0.3, "film's_largest_move_Å": 1.6, "lesser_sites_passed": 1}, {"top_eV": 0.73, "neighbours_at_the_top_Å": "O 1.94, O 2.06, O 2.44", "next_site_eV": 0.52, "neighbours_there_Å": "O 1.94, O 2.06, O 2.11", "guest_moves_Å": 4.1, "film's_largest_move_Å": 1.4, "lesser_sites_passed": 5}, {"top_eV": 0.74, "neighbours_at_the_top_Å": "O 1.87, O 2.00", "next_site_eV": 0.62, "neighbours_there_Å": "O 1.87, O 2.03, O 2.15", "guest_moves_Å": 2.2, "film's_largest_move_Å": 0.6}], "film's_bonds_changed_at_the_end": "none", "lasting_change_in_the_film_eV": 0.09}}, "cell 2": {"search": "295 pulls and 10 bands met 107 sites and 46 converged saddles, in 11,046 force calls, of which the last 3,840 gained little or nothing.", "barrier_eV": {"r²SCAN": 0.68, "r²SCAN+rVV10": 0.71, "PBEsol": 0.65, "HSE06": 0.58, "DD-PBE0": 0.66}, "r²SCAN": {"lowest_site": {"film's_bonds_changed": "none", "neighbours_Å": "O 2.13, O 2.18, O 2.22, O 2.30, O 2.37", "guest's_Bader_charge_e": 0.93, "cell's_moment_μB": 0, "film's_strain_energy_eV": 0.73, "atoms_within_3.6_Å_of_the_guest_xyz": "O 0.27 1.32 -1.65; O 0.30 1.84 1.13; O -2.14 -0.34 -0.51; O -1.16 -1.09 1.66; O 1.87 -1.33 -0.59; H -0.38 1.46 -2.34; Si -2.57 -1.16 0.83; O 0.41 -1.42 -2.59; O 2.43 1.69 -0.40; H 2.69 -1.40 -0.08; Si 1.87 1.56 -1.91; Si 1.79 2.51 0.83; Si -1.12 2.65 1.40; Si 1.96 -1.23 -2.23; Si -2.83 0.11 -1.93; O -2.20 1.65 2.07; O -1.66 3.14 -0.03"}, "highest_top": {"distance_from_the_lowest_site_Å": 3.9, "film's_bonds_changed_since_then": "none", "neighbours_Å": "O 1.79, O 1.86, O 2.05", "guest's_Bader_charge_e": 0.91, "cell's_moment_μB": 0, "film's_strain_energy_eV": 0.89, "atoms_within_3.6_Å_of_the_guest_xyz": "O -1.25 1.01 -0.79; O 1.51 -0.47 0.97; O 0.95 -1.26 -1.31; H -2.05 1.34 -0.35; Si 2.10 -1.51 -0.18; Si 1.30 -0.33 2.59; Si -1.16 1.29 -2.42; Si 0.14 -1.37 -2.72; O -0.22 0.17 -3.09; O -0.08 -1.07 3.02; O 2.14 1.81 -1.76; H 1.40 2.42 -1.91; O 1.11 1.24 2.98; O -1.26 -2.16 -2.49; O 1.93 -3.02 0.33"}, "hops": [{"top_eV": 0.52, "neighbours_at_the_top_Å": "O 1.88, O 2.01", "next_site_eV": 0.1, "neighbours_there_Å": "O 1.98, O 1.99, O 2.04, O 2.34", "guest_moves_Å": 3.8, "film's_largest_move_Å": 1.2, "lesser_sites_passed": 1}, {"top_eV": 0.25, "neighbours_at_the_top_Å": "O 1.90, O 2.00, O 2.32", "next_site_eV": 0.04, "neighbours_there_Å": "O 1.97, O 1.98, O 2.02", "guest_moves_Å": 1.4, "film's_largest_move_Å": 2.2}, {"top_eV": 0.15, "neighbours_at_the_top_Å": "O 1.97, O 1.99, O 2.01", "next_site_eV": 0.05, "neighbours_there_Å": "O 1.97, O 1.98, O 1.98", "guest_moves_Å": 0.0, "film's_largest_move_Å": 1.7, "lesser_sites_passed": 1}, {"top_eV": 0.68, "neighbours_at_the_top_Å": "O 1.79, O 1.86, O 2.05", "next_site_eV": 0.6, "neighbours_there_Å": "O 1.87, O 2.02, O 2.19", "guest_moves_Å": 2.8, "film's_largest_move_Å": 0.9, "lesser_sites_passed": 1}, {"top_eV": 0.67, "neighbours_at_the_top_Å": "O 1.98, O 2.44, O 2.53", "next_site_eV": 0.31, "neighbours_there_Å": "O 2.07, O 2.19, O 2.29, O 2.54", "guest_moves_Å": 3.6, "film's_largest_move_Å": 0.6, "lesser_sites_passed": 1}, {"top_eV": 0.62, "neighbours_at_the_top_Å": "O 1.95, O 2.00", "next_site_eV": 0.51, "neighbours_there_Å": "O 2.13, O 2.13, O 2.14, O 2.39", "guest_moves_Å": 3.5, "film's_largest_move_Å": 1.1}], "film's_bonds_changed_at_the_end": "none", "lasting_change_in_the_film_eV": 0.06}}, "cell 3": {"search": "169 pulls and 7 bands met 71 sites and 24 converged saddles, in 5,700 force calls, of which the last 3,629 gained little or nothing.", "barrier_eV": {"r²SCAN": 0.65, "r²SCAN+rVV10": 0.65, "PBEsol": 0.6, "HSE06": 0.64, "DD-PBE0": 0.69}, "r²SCAN": {"lowest_site": {"film's_bonds_changed": "none", "neighbours_Å": "O 1.93, O 2.00, O 2.00", "guest's_Bader_charge_e": 0.92, "cell's_moment_μB": 0, "film's_strain_energy_eV": 0.56, "atoms_within_3.6_Å_of_the_guest_xyz": "O 1.77 -0.59 -0.48; O 0.28 1.82 -0.78; O -0.84 0.49 1.75; H 2.01 -0.01 -1.24; H -0.52 2.29 -1.03; O -2.15 -1.43 -0.73; O -2.48 1.11 -0.13; Si -2.28 1.27 1.47; Si 0.33 0.91 2.86; O 1.64 1.45 2.10; Si -3.06 -0.10 -1.07; Si 1.73 2.50 -1.21; Si 3.14 -1.32 0.05; O -0.90 -3.30 0.63; O 2.51 1.39 -2.13"}, "highest_top": {"distance_from_the_lowest_site_Å": 2.0, "film's_bonds_changed_since_then": "none", "neighbours_Å": "O 1.92, O 2.06, O 2.27", "guest's_Bader_charge_e": 0.93, "cell's_moment_μB": 0, "film's_strain_energy_eV": 0.94, "atoms_within_3.6_Å_of_the_guest_xyz": "O 0.48 1.58 0.97; O -2.00 0.02 -0.47; O 1.20 0.07 -1.93; H -2.03 -0.55 -1.25; H -0.25 2.13 1.27; H 2.38 -0.22 0.72; O 2.05 -0.98 1.24; Si -2.75 -0.45 0.92; O 2.76 1.16 -0.18; O -2.06 -1.87 1.25; O -2.30 0.75 1.90; Si 1.95 2.29 0.72; Si 0.76 -1.28 -2.73; O -0.86 -1.30 -2.73; Si 2.62 0.90 -1.80; O 1.33 -2.50 -1.86"}, "hops": [{"top_eV": 0.65, "neighbours_at_the_top_Å": "O 1.92, O 2.06, O 2.27", "next_site_eV": 0.08, "neighbours_there_Å": "O 1.91, O 2.02, O 2.03", "guest_moves_Å": 2.8, "film's_largest_move_Å": 1.9}, {"top_eV": 0.31, "neighbours_at_the_top_Å": "O 1.98, O 2.19, O 2.37", "next_site_eV": 0.01, "neighbours_there_Å": "O 2.06, O 2.13, O 2.17, O 2.21", "guest_moves_Å": 2.8, "film's_largest_move_Å": 0.6}, {"top_eV": 0.55, "neighbours_at_the_top_Å": "O 2.08, O 2.39", "next_site_eV": 0.23, "neighbours_there_Å": "O 1.95, O 2.09, O 2.12, O 2.15", "guest_moves_Å": 4.3, "film's_largest_move_Å": 0.9}, {"top_eV": 0.43, "neighbours_at_the_top_Å": "O 1.88, O 2.04, O 2.44", "next_site_eV": 0.25, "neighbours_there_Å": "O 1.94, O 2.11, O 2.12", "guest_moves_Å": 3.1, "film's_largest_move_Å": 1.2, "lesser_sites_passed": 1}, {"top_eV": 0.57, "neighbours_at_the_top_Å": "O 1.99, O 2.01, O 2.06, O 2.21", "next_site_eV": 0.01, "neighbours_there_Å": "O 2.06, O 2.13, O 2.17, O 2.21", "guest_moves_Å": 4.9, "film's_largest_move_Å": 0.9, "lesser_sites_passed": 1}], "film's_bonds_changed_at_the_end": "none", "lasting_change_in_the_film_eV": -0.07}}}, "run_times": ["further relaxations at one charge, in r²SCAN at the searches' cutoff, in our DFT code, 3 runs (118 atoms): 888 to 1,084 s each on 8 vCPUs (AMD EPYC).", "a stretch of the search for hops, in r²SCAN at the searches' cutoff, in our DFT code, 10 runs (118 atoms): 462 to 7,375 s each on 8 vCPUs (AMD EPYC).", "single points in r²SCAN, with the search for lower states, in our DFT code, 12 runs (117 to 118 atoms): 90 to 334 s each on 8 vCPUs (AMD EPYC).", "single points in r²SCAN, then r²SCAN+rVV10, then PBEsol, with the search for lower states, in our DFT code, 9 runs (118 atoms): 55 to 133 s each on 8 vCPUs (AMD EPYC).", "single points in HSE06, then DD-PBE0, with the search for lower states, in our DFT code, 9 runs (118 atoms): 13 to 22 s each on one H200.", "relaxations of the film with the guest taken out, in r²SCAN at the searches' cutoff, in our DFT code, 3 runs (117 atoms): 182 to 676 s each on 4 vCPUs (AMD EPYC, Intel Xeon).", "single point with r²SCAN, then the RPA, in our DFT code, 3 runs (118 atoms): 43 to 45 s each on one H200.", "bands that could complete a lower chain, in r²SCAN at the searches' cutoff, in our DFT code (118 atoms): 37 s on one H100."]}